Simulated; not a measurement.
{"formula": "SrSn3S4", "space_group": "Pm", "property": "refractive index and optical absorption", "method": {"name": "r²SCAN+rVV10 by independent particles, moved to HSE06's gap, without excitons, local fields, phonons or spin–orbit coupling", "program": "dft", "known_error": "In our tests on 54 crystals with direct gaps over 1.2 eV, it missed the refractive index measured below the gap by 3% on average, while Abbe numbers were about a quarter too high, and absorption near the edge was often only half the measured."}, "notes": ["The onsets share the error of HSE06's gap. In our tests on 150 semiconductors to which it gave 1 to 4 eV, HSE06 missed the measured gap by 0.3 eV on average, and was up to about 1 eV too narrow in ionic ones.", "Coordinates of k are in the reciprocal axes of the conventional cell."], "caution": "Some of these results are doubtful; see the notes after them.", "values": {"refractive_index_at_long_wavelengths": 3.31, "electronic_permittivity": 10.9, "refractive_index_at_589_nm": 4.04, "refractive_index_at_589_nm_by_polarisation": {"at 27° from a": 3.69, "at 29° from c": 3.93, "along b": 4.47}, "birefringence_at_long_wavelengths": 0.298, "birefringence_at_589_nm": 0.778, "abbe_number": null, "onset_of_direct_absorption_at_1_per_μm_eV": 1.16, "onset_above_band_gap_eV": 0.08, "onset_of_direct_absorption_at_10_per_μm_eV": 1.97, "direct_absorption_at_589_nm_per_μm": 15, "efficiency_of_an_ideal_solar_cell_0.5_μm_thick_by_direct_absorption_percent": 29.4}, "structure": {"cell": {"a": 4.332, "b": 4.044, "c": 11.374, "beta": 92.04}, "sites": [["Sr", "1a", 0, 0, 0], ["Sn", "1a", 0.2075, 0, 0.5103], ["Sn", "1b", 0.5227, 0.5, 0.7302], ["Sn", "1b", 0.7185, 0.5, 0.2417], ["S", "1a", 0.3308, 0, 0.2518], ["S", "1a", 0.9171, 0, 0.7372], ["S", "1b", 0.4901, 0.5, 0.956], ["S", "1b", 0.8238, 0.5, 0.4628]], "relaxed_in": "r²SCAN+rVV10", "starting_structure": "a calculated one from the Open Quantum Materials Database"}, "ground_state": {"method": "r²SCAN+rVV10", "program": "dft", "energy_above_hull_meV_per_atom": 32, "magnetic_order": "none"}, "notes_on_the_results": {"notes": ["Every transition is moved up by 0.22 eV, which makes the least direct gap 1.15 eV, as in HSE06. The band gap in HSE06 is 1.08 eV, and without phonons nothing is absorbed between the two.", "The transition across r²SCAN+rVV10's least direct gap, at a point near k = (0.47, 0, −0.22), is allowed: its Kane energy 2|p|²/m is 1.61 eV, as a mean over polarisations.", "Some polarisation reaches 1 per μm at 1.15 eV, and at 1.57 eV all of them do, a spread of 0.42 eV. The first polarisation lies nearly perpendicular to the bc plane and the last at 20° from c, 77° apart.", "Up to 8 eV, the mean ε₂, smoothed, has peaks of 12 at 2.9 eV and 13 at 4.3 eV.", "Light of 589 nm lies above the direct gap, so the index there is the real part of a complex one, which we haven't tested and which can change fast with the wavelength. The mean index rises by 0.1894 from 656 to 486 nm, for an Abbe number of 16.0, which doesn't count, since the crystal absorbs at or near those wavelengths.", "Sunlight (AM1.5G) offers 44.6 mA/cm² above the band gap of 1.08 eV, of which a film 500 nm thick on a mirror, with no reflection at its front, absorbs 40.6 by direct transitions. With only the radiative loss of a perfect absorber with that gap, a film's efficiency would be 29.4%.", "The remaining notes are on the crystal's structure and ground state.", "At its size, the gap in r²SCAN+rVV10 is typically 20 to 40% too narrow, by our tests, and can be under half the real one."]}, "run_times": {"this_property": ["HSE06 single point with band energies (8 atoms, 105 k-points, bands at 8 k-points): 38 s on 16 vCPUs (Intel Xeon).", "r²SCAN+rVV10 single point with independent-particle optics, 2 runs (8 atoms, 80 k-points): 20 s (1 k-point for the optics, 18 empty bands) and 4.5 min (42 empty bands) on 4 vCPUs (AMD EPYC).", "Together these used 29 vCPU-minutes."]}}